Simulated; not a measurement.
{"formula": "InS", "space_group": "P6_3/mmc", "property": "band gap", "method": {"name": "HSE06, without phonons or spin–orbit coupling, but for the values that name the coupling", "program": "dft", "known_error": "In our tests on 150 semiconductors to which it gave 1 to 4 eV, HSE06 missed the measured gap by 0.3 eV on average, and was up to about 1 eV too narrow in ionic ones."}, "structure": {"cell": {"a": 3.869, "c": 16.309}, "sites": [["In", "4f", "1/3", "2/3", 0.1645], ["S", "4f", "1/3", "2/3", 0.5928]], "relaxed_in": "r²SCAN+rVV10", "starting_structure": "a guess, made by putting other elements into another crystal's structure, and relaxing or resizing it with learned potentials"}, "values": {"band_gap_eV": 1.7, "gap_type": "direct", "valence_top_at": "Γ", "conduction_bottom_at": "Γ", "least_direct_gap_eV": 1.7, "band_gap_with_spin_orbit_eV": 1.7}, "measured": ["Measured on InS (orthorhombic, Pnnm): band gap 2.07 eV (4.2 K).", "Measured on InS (orthorhombic, Pnnm): band gap 2.11 eV (single crystal, 10 K, optical absorption).", "Measured on InS (orthorhombic, Pnnm): smallest direct gap 2.58 eV (single crystal, 10 K, optical absorption).", "Measured on InS (Pnnm): smallest direct gap 2.45 eV (single crystal, 290 K, electroreflectance)."], "ground_state": {"method": "r²SCAN+rVV10", "program": "dft", "energy_above_hull_meV_per_atom": 13, "band_gap_eV": 1.25, "magnetic_order": "none"}, "notes_on_the_results": {"notes": ["Spin–orbit coupling doesn't change the gap in r²SCAN on this structure, and so is taken not to change HSE06's.", "The remaining notes are on the crystal's structure and ground state.", "The crystal lies 13 meV per atom above another structure of this formula, a measured one (COD 1540925) in space group Pnnm."]}, "run_times": {"this_property": ["HSE06 single point with band energies (8 atoms, 98 k-points, bands at 1 k-point): 21 s on 16 vCPUs (AMD EPYC).", "r²SCAN single point, 2 runs (8 atoms): 7 s (72 k-points) and 11 s (300 k-points) on 4 vCPUs (AMD EPYC).", "r²SCAN single point with band energies, 2 runs (8 atoms, 72 k-points): 6 s (bands at 3 k-points) and 12 s (bands at 56 k-points) on 4 vCPUs (AMD EPYC).", "r²SCAN+SOC single point with band energies (8 atoms, 72 k-points, with a search for the band edges over many further k-points): 7 s on 16 vCPUs (AMD EPYC).", "Together these used 9.9 vCPU-minutes.", "Of these, the runs added for a study of the band edges with spin–orbit coupling (methods run: r²SCAN, r²SCAN+SOC) used 4.3 vCPU-minutes.", "A calculation may also rest on runs that weren't added for it."]}}